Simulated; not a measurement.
{"formula": "ScHf2InN", "space_group": "P4/mmm", "property": "plasma frequency and Fermi velocity", "method": {"name": "r²SCAN", "program": "The DFT code and BoltzTraP2 26.3.1", "known_error": "In our tests on 28 metals, its plasma frequencies missed the measured ones by 13% in the median and were mostly too high, most of all in the magnets Fe and FeSn, at 1.7 and 2.6 times the measured."}, "notes": ["BoltzTraP2 interpolated the bands from 224 irreducible k-points. The sums over the Fermi surface are at 300 K, without spin–orbit coupling. The plasma frequency is Drude's, unscreened. All electrons are taken to have one mean free path λ, which isn't calculated. Correlations that make electrons heavier are left out."], "structure": {"cell": {"a": 4.425, "c": 4.49}, "sites": [["Sc", "1a", 0, 0, 0], ["Hf", "2e", 0, 0.5, 0.5], ["In", "1c", 0.5, 0.5, 0], ["N", "1b", 0, 0, 0.5]], "relaxed_in": "r²SCAN", "starting_structure": "a calculated one from the Alexandria database"}, "values": {"plasma_frequency_eV": 3.82, "rms_fermi_velocity_1e5_m_per_s": 3.96, "resistivity_times_mean_free_path_1e-16_ohm_m2": 13.9, "lowest_plasma_frequency_eV": 3.58, "highest_plasma_frequency_eV": 4.24, "resistivity_times_mean_free_path_along_best_axis_1e-16_ohm_m2": 11.6, "resistivity_times_mean_free_path_along_worst_axis_1e-16_ohm_m2": 15.5}, "ground_state": {"method": "r²SCAN", "program": "dft", "energy_above_hull_meV_per_atom": 106, "magnetic_order": "none"}, "notes_on_the_results": {"notes": ["The plasma frequency is 3.58 eV in the ab plane and 4.24 along c, with a root mean square of 3.82. On their own k-mesh, these sums have 0.62 states per eV and atom at the Fermi level.", "The resistivity times λ is 15.5 × 10⁻¹⁶ Ω m² in the ab plane and 11.6 along c, with a harmonic mean of 13.9."]}, "run_times": {"this_property": ["r²SCAN single point with band energies, 3 runs (5 atoms, 490 k-points): from 7 s (bands at 100 k-points) to 13 s (bands at 320 k-points) on 4 vCPUs (AMD EPYC), summing to 28 s.", "BoltzTraP2, band interpolation and Boltzmann transport, 2 runs (5 atoms, 4 bands): 3 s (100 irreducible k-points) and 3 s (224 irreducible k-points) on 4 vCPUs (Intel Xeon).", "Together these used 2.3 vCPU-minutes."]}}